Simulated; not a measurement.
{"formula": "PrMn2Si2", "space_group": "I4/mmm", "property": "phonon spectrum", "method": {"name": "harmonic phonons by finite displacements in r²SCAN", "program": "Our DFT code for the forces and phonopy 4.13 for the interpolation, with our own scripts for the force constants and sums", "known_error": "In our tests on crystals that r²SCAN makes magnetic metals, the highest optical frequency at Γ, without any longitudinal shift, was typically 4% from the measured one and at worst 19% (12 crystals), but it gave a stable ferromagnet (hcp Co) a large imaginary mode in two programs."}, "notes": ["The force constants are from frozen waves at 10 distinct wavevectors, on a superlattice that is at least 11 Å across.", "The electrons are smeared by 0.15 eV, which weakens any anomaly that comes from the Fermi surface.", "The sums over the modes are given whether or not the crystal survives to each temperature, and leave out anharmonicity, thermal expansion, the electrons' part and the spins' part.", "The sums also lack the part of the 4f electrons that are held in the core.", "The k-points can move a metal's low modes far: in our tests a denser mesh raised one by half in one metal, and made a large imaginary one real in another.", "An instability that the Fermi surface causes between the calculated wavevectors could be missed, as could a weak one to a uniform strain.", "The Debye temperature is that of a Debye spectrum with the same mean frequency, and can lie far from the usual one, which rests on the sound waves.", "The dispersion's lines are in the reciprocal axes of the conventional cell, and run from Γ up to the wave that doubles the primitive cell. A point with * is interpolated, which is least sure for the lowest branches, and can make a real mode imaginary.", "Wavevectors q are in the reciprocal axes of the conventional cell.", "Our tests of these vibrations against measurement had no crystal with a partly filled 4f shell in the core.", "The remaining notes are on the crystal's structure and ground state.", "Pr is calculated as trivalent, with its 4f electrons held in the core, so their moment and levels are left out. Its PAW file is pslibrary's, regenerated with an added f projector that was set by agreement with VASP.", "r²SCAN can give a metal moments that are too large, or that the real one lacks, and can choose the wrong order.", "r²SCAN's large moments on Mn made several metals' volumes over 5% too large in our tests."], "caution": "The crystal's structure or ground state is in some doubt; see the notes after the results.", "structure": {"cell": {"a": 4.149, "c": 10.482}, "sites": [["Pr", "2a", 0, 0, 0], ["Mn", "4d", 0, 0.5, 0.25], ["Si", "4e", 0, 0, 0.382]], "relaxed_in": "r²SCAN", "starting_structure": "a measured one from the Crystallography Open Database"}, "values": {"has_imaginary_modes": false, "highest_frequency_cm-1": 358, "optical_frequencies_at_gamma_cm-1": [145, 145, 150, 151, 151, 193, 312, 319, 319, 326, 326, 345], "frequencies_at_zone_boundary_cm-1": {"q = (0, 0, 1)": [91, 91, 111, 116, 116, 152, 152, 160, 171, 247, 319, 319, 326, 326, 348], "q = (1/2, 1/2, 0)": [99, 114, 117, 141, 161, 171, 176, 183, 185, 249, 281, 301, 319, 323, 358], "q = (1/2, 0, 1/2)": [101, 107, 118, 123, 125, 138, 175, 177, 190, 275, 301, 302, 309, 322, 347]}, "dispersion_cm-1": {"(ζ, 0, 0)": {"ζ = 0": [0, 0, 0, 145, 145, 150, 151, 151, 193, 312, 319, 319, 326, 326, 345], "ζ = 1/4*": [66, 68, 97, 131, 140, 144, 145, 172, 194, 301, 302, 315, 320, 323, 346], "ζ = 1/2": [98, 105, 118, 128, 130, 135, 164, 185, 188, 285, 288, 303, 310, 321, 348], "ζ = 3/4*": [94, 102, 104, 124, 140, 142, 160, 173, 174, 250, 305, 315, 320, 324, 350], "ζ = 1": [91, 91, 111, 116, 116, 152, 152, 160, 171, 247, 319, 319, 326, 326, 348]}, "(ζ, ζ, 0)": {"ζ = 0": [0, 0, 0, 145, 145, 150, 151, 151, 193, 312, 319, 319, 326, 326, 345], "ζ = 1/8*": [48, 49, 74, 138, 142, 145, 150, 162, 194, 305, 307, 318, 319, 329, 346], "ζ = 1/4": [86, 90, 116, 122, 147, 147, 156, 174, 194, 281, 297, 303, 317, 331, 348], "ζ = 3/8*": [103, 107, 118, 127, 154, 169, 174, 176, 189, 258, 288, 297, 318, 327, 354], "ζ = 1/2": [99, 114, 117, 141, 161, 171, 176, 183, 185, 249, 281, 301, 319, 323, 358]}, "(0, 0, ζ)": {"ζ = 0": [0, 0, 0, 145, 145, 150, 151, 151, 193, 312, 319, 319, 326, 326, 345], "ζ = 1/4*": [29, 29, 41, 142, 142, 152, 152, 152, 187, 302, 320, 320, 325, 325, 348], "ζ = 1/2": [56, 56, 77, 135, 135, 152, 152, 157, 174, 281, 320, 320, 325, 325, 351], "ζ = 3/4*": [79, 79, 102, 124, 124, 152, 152, 164, 165, 258, 319, 319, 326, 326, 349], "ζ = 1": [91, 91, 111, 116, 116, 152, 152, 160, 171, 247, 319, 319, 326, 326, 348]}}, "density_of_states": {"bin_width_cm-1": 20, "percent_of_modes": [0, 0, 1, 2, 6, 11, 9, 12, 11, 7, 0, 0, 1, 5, 5, 14, 8, 7]}, "mean_frequency_cm-1": 207, "mean_frequency_by_element_cm-1": {"Pr": 113, "Mn": 180, "Si": 281}, "debye_temperature_of_the_mean_frequency_K": 397, "widest_gap_cm-1": 52, "branch_groups": [{"branches": 9, "range_cm-1": [0, 195], "kinetic_energy_percent": {"Mn": 56, "Pr": 33, "Si": 11}}, {"branches": 5, "range_cm-1": [247, 331], "kinetic_energy_percent": {"Si": 82, "Mn": 18}}, {"branches": 1, "range_cm-1": [345, 358], "kinetic_energy_percent": {"Si": 90}}], "zero_point_energy_meV_per_atom": 38.5, "vibrational_free_energy_meV_per_atom": {"50 K": 38, "100 K": 36, "200 K": 21, "298 K": -4, "600 K": -123, "1000 K": -339}, "vibrational_entropy_J_per_K_mol_atoms": {"50 K": 2.0, "100 K": 8.2, "200 K": 20.1, "298 K": 28.8, "600 K": 45.3, "1000 K": 57.9}, "isochoric_heat_capacity_J_per_K_mol_atoms": {"50 K": 5.1, "100 K": 13.2, "200 K": 20.4, "298 K": 22.7, "600 K": 24.3, "1000 K": 24.7}, "isochoric_specific_heat_at_298_K_J_per_g_K": 0.37, "mean_on_site_force_constant_N_per_m": {"Pr": 113, "Mn": 118, "Si": 139}, "rms_displacement_along_one_axis_at_298_K_Å": {"Pr": 0.072, "Mn": 0.079, "Si": 0.077}, "rms_displacement_along_one_axis_at_0_K_Å": {"Pr": 0.034, "Mn": 0.044, "Si": 0.049}, "rms_displacement_by_axis_at_298_K_Å": {"Pr": {"c": 0.075, "perpendicular to c": 0.07}, "Mn": {"c": 0.076, "perpendicular to c": 0.08}, "Si": {"c": 0.079, "perpendicular to c": 0.076}}}, "ground_state": {"method": "r²SCAN", "program": "our DFT code", "energy_above_hull_meV_per_atom": 0, "magnetic_order_without_4f_moments": "antiferromagnetic"}, "notes_on_the_results": {"notes": ["The zone's boundary is listed only where a wave doubles the cell. The softest mode there has 83% of its kinetic energy on Pr, and moves the atoms mostly perpendicular to c. Pr moves furthest.", "The forces are those of its calculated antiferromagnetic order at 0 K.", "The remaining notes are on the crystal's structure and ground state.", "Its volume ends 6% larger than in the measured structure from which it began, which is beyond the usual error."]}, "run_times": {"this_property": ["Our DFT code, r²SCAN single point (5 atoms, 1,152 k-points, spin-polarised): 34 s on 4 vCPUs (Intel Xeon).", "Our DFT code, r²SCAN single point, 35 runs (spin-polarised): from 43 s (5 atoms, 1,152 k-points) to 5.7 min (20 atoms, 288 k-points) on 16 vCPUs (Intel Xeon), summing to 82 min.", "phonopy, phonon spectrum and thermal properties from given force constants (5 atoms): 3 s on 4 vCPUs (AMD EPYC).", "phonopy, phonon density of states from given force constants (5 atoms): 2 s on 4 vCPUs (AMD EPYC).", "phonopy, phonon dispersion from given force constants (5 atoms): 1 s on 4 vCPUs (AMD EPYC).", "Together these used 22 vCPU-hours."]}}